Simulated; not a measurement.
{"formula": "Y8IrPd2", "space_group": "C2/m", "property": "Mössbauer parameters", "of": {"nucleus": "193Ir"}, "method": {"name": "r²SCAN", "program": "dft", "known_error": "These runs use the DFT code's usual PAW data, as the ground state did."}, "notes": ["The hyperfine field rests on the calculated magnetic order, leaves out its orbital and dipolar parts, which can be as large, and isn't given as a value. It has hardly been tested at this nucleus, and may be several times off.", "Spin–orbit coupling is left out, which can move the gradients at and beside Ir. In our tests it moved some heavy elements' by next to nothing, and Bi's in Bi₂Se₃ by over half.", "The gradients are those of the magnetic state, whose order, uneven filling of the orbitals or slight distortion can give a site a gradient or an asymmetry that the structure's symmetry forbids."], "caution": "The crystal's structure or ground state is in some doubt; see the notes after the results.", "values": {"sites": {"Ir": {"isomer_shift_mm_per_s": 2.2, "quadrupole_splitting_mm_per_s": -1.48, "Vzz_1e21_V_per_m2": -9.46, "asymmetry": 0.29, "Vzz_axis": "along b", "contact_hyperfine_field_T": null}}}, "structure": {"cell": {"a": 17.363, "b": 5.118, "c": 6.739, "beta": 105.81}, "sites": [["Y", "4i", 0.0892, 0, 0.4365], ["Y", "4i", 0.1648, 0, 0.9734], ["Y", "4i", 0.297, 0, 0.6807], ["Y", "4i", 0.4662, 0, 0.2059], ["Ir", "2a", 0, 0, 0], ["Pd", "4i", 0.3115, 0, 0.2794]], "relaxed_in": "r²SCAN", "starting_structure": "a calculated one from the Alexandria database"}, "ground_state": {"method": "r²SCAN", "program": "dft", "energy_above_hull_meV_per_atom": 54, "magnetic_order": "ferromagnetic"}, "notes_on_the_results": {"notes": ["The parameters are for atoms at rest. Velocities are for the γ ray of 73 keV. The splitting has the sign of eQVzz, for the ground level's tabulated quadrupole moment Q of +751 mb (Stone, IAEA, INDC(NDS)-0833, 2021).", "At Ir the calculation gives a contact hyperfine field of +5.6 T, counted as positive along the crystal's net spin moment.", "By Löwdin's projections in the DFT code, Ir's d orbitals hold 8.09 electrons, and dxy + dx²−y² − (dxz + dyz)/2 − dz² is −0.05, with z along the axis of Vzz. These counts move charge from anions to cations, so they compare only between sites with like neighbours, and to about 0.03 electron. A positive imbalance makes Vzz more positive, but uneven p orbitals, which aren't counted, often outweigh it.", "The isomer shift is against Ir metal, from the density at the nucleus by a straight line that is fitted to the measured shifts of 7 sites. So few sites make the known error itself unsure, and five of them are complex ions, which we calculated in salts of our own choice.", "The remaining notes are on the crystal's structure and ground state.", "DFT often gives a metal weak moments that the real one lacks, so this one's may not be real."]}, "run_times": {"this_property": ["r²SCAN single point with electric field gradients (11 atoms, 768 k-points, spin-polarised): 5.1 min on 16 vCPUs (Intel Xeon).", "r²SCAN single point with electric field gradients on a coarser k-mesh as a check (11 atoms, 360 k-points, spin-polarised): 3.1 min on 16 vCPUs (Intel Xeon).", "r²SCAN single point (11 atoms, 360 k-points, spin-polarised): 83 s on 16 vCPUs (AMD EPYC).", "Together these used 2.6 vCPU-hours."]}}